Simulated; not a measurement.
{"formula": "LiTl2PbBr5", "space_group": "Cmc2_1", "property": "orbital make-up of the electronic states", "method": {"name": "r²SCAN+rVV10, with Löwdin's projections of the states", "program": "our DFT code", "known_error": "In our tests on 61 crystals, our DFT code and VASP agreed within 0.05 eV on a centre and 1 point on a share nine times in ten, but another choice of orbitals often changes a share by 10 to 60% of itself, and typically moves a centre by 0.1 eV, or by 0.3 for an early metal's d and 0.7 for a metal's p."}, "notes": ["Our DFT code projects the states on free atoms' orbitals, made orthogonal by Löwdin's method, and our own script averages over energy, so counts and shares are approximate.", "A shell's centre is the mean energy of the middle 80% of its filled states, over all its element's atoms, and its marks are the means around their 10% and 90% points. Its count includes its share of the bonds, so a formally empty shell has one too.", "Energies are from the valence-band top, and states are counted down to −17 eV. A shell may have gaps between its marks, so its centre is a mean and needn't be a level. Weight in a distant band can pull a mark far out, and the centre too.", "The shares of the highest filled and the lowest empty state are means over any states that are degenerate with them. Those within 0.3 eV can differ, since a flatter band nearby can outweigh that state.", "The rest of the states lies in shells that aren't named, such as most elements' outer s, or in no orbital, as between the atoms. Most metals' empty p shells aren't projected on, so their neighbours' counts and shares take in part of that weight.", "These states are calculated without spin–orbit coupling, which would split Br 4p, Pb 6p and Tl 6p.", "The remaining notes are on the crystal's structure and ground state.", "Without spin–orbit coupling, the gap in r²SCAN+rVV10 of a halide of Tl or Pb is typically about 10% too narrow.", "With spin–orbit coupling a gap in r²SCAN+rVV10 is usually too narrow, so it needn't be nearer the real one than the gap without."], "structure": {"cell": {"a": 4.452, "b": 18.795, "c": 13.425}, "sites": [["Li", "4a", 0, 0.0468, 0], ["Tl", "4a", 0, 0.3749, 0.1051], ["Tl", "4a", 0, 0.3978, 0.7457], ["Pb", "4a", 0, 0.2975, 0.4074], ["Br", "4a", 0, 0.0094, 0.6654], ["Br", "4a", 0, 0.1403, 0.4227], ["Br", "4a", 0, 0.183, 0.0617], ["Br", "4a", 0, 0.2116, 0.7563], ["Br", "4a", 0, 0.4614, 0.4109]], "relaxed_in": "r²SCAN+rVV10", "starting_structure": "a calculated one from the Alexandria database"}, "values": {"filled_shells": {"Tl 6s": {"electrons_per_atom": 2.0, "centre_eV": -3.51, "lower_mark_eV": -4.8, "upper_mark_eV": -0.5}, "Tl 6p": {"electrons_per_atom": 0.8, "centre_eV": null, "lower_mark_eV": null, "upper_mark_eV": -1.1}, "Pb 6s": {"electrons_per_atom": 2.0, "centre_eV": -6.72, "lower_mark_eV": -7.8, "upper_mark_eV": -0.8}, "Pb 6p": {"electrons_per_atom": 1.4, "centre_eV": null, "lower_mark_eV": null, "upper_mark_eV": -2.0}, "Br 4p": {"electrons_per_atom": 5.4, "centre_eV": -1.86, "lower_mark_eV": -3.4, "upper_mark_eV": -0.8}}, "shares_within_0.3_eV_of_the_valence_band_top_percent": {"Br 4p": 64, "Tl 6s": 29, "Tl 6p": 3, "Pb 6s": 2, "Pb 6p": 1, "the rest": 1}, "shares_within_0.3_eV_of_the_conduction_band_bottom_percent": {"Pb 6p": 57, "Tl 6p": 23, "Br 4p": 6, "Tl 6s": 1, "the rest": 12}, "shares_of_the_highest_filled_state_percent": {"Br 4p": 66, "Tl 6s": 30, "Tl 6p": 2, "Pb 6s": 1, "Pb 6p": 1, "the rest": 1}, "shares_of_the_lowest_empty_state_percent": {"Pb 6p": 57, "Tl 6p": 27, "Br 4p": 2, "Tl 6s": 1, "the rest": 13}}, "ground_state": {"method": "r²SCAN+rVV10", "program": "our DFT code", "energy_above_hull_meV_per_atom": 17, "magnetic_order": "none"}, "notes_on_the_results": {"notes": ["Part of Tl 6p lies far down, among the s bands, which pull its lower mark down to −14.1 eV, and can pull its centre too, which comes out at −4.22 eV, so neither is given as a value.", "Part of Pb 6p lies far down, among the s bands, which pull its lower mark down to −13.7 eV, and can pull its centre too, which comes out at −3.88 eV, so neither is given as a value."]}, "run_times": {"this_property": ["Our DFT code, r²SCAN+rVV10 single point with density of states (18 atoms, 108 k-points, 845-point k-mesh for the density of states): 3.6 min on 16 vCPUs (Intel Xeon)."]}}